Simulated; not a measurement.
{"formula": "C4H6MnN6O3", "space_group": "P2_1/c", "property": "lattice thermal conductivity", "of": {"temperature_K": 600}, "method": {"name": "the phonons' Boltzmann equation with three-phonon, four-phonon and isotope scattering but none by spins, and wave-like tunnelling between branches, on forces from r²SCAN+rVV10", "program": "The DFT code, phono3py 4.13 and FourPhonon 1.3, with our own scripts for the force constants", "known_error": "In our tests near 300 K, some in PBEsol, crystals that were too anharmonic for this method or had imaginary modes came out at 0.3 to 4 times the measured value."}, "notes": ["An element's sites are numbered in the order in which the structure lists them.", "Wavevectors q are in the reciprocal axes of the conventional cell.", "The remaining notes are on the crystal's structure and ground state.", "Without a U, the gap in r²SCAN+rVV10 of a compound with moments on an open d shell can be several times too narrow.", "r²SCAN+rVV10 can choose the wrong magnetic order, or give one to a crystal that really has none."], "caution": "Some of these results are doubtful; see the notes after them.", "structure": {"cell": {"a": 7.406, "b": 11.062, "c": 12.046, "beta": 118.79}, "sites": [["Mn", "2a", 0, 0, 0], ["Mn", "2d", 0.5, 0, 0.5], ["C", "4e", 0.0696, 0.142, 0.3814], ["C", "4e", 0.1167, 0.1036, 0.7799], ["C", "4e", 0.1441, 0.2415, 0.6521], ["C", "4e", 0.2222, 0.6322, 0.1047], ["O", "4e", 0.339, 0.5422, 0.5885], ["O", "4e", 0.4784, 0.6602, 0.4449], ["O", "4e", 0.3847, 0.6017, 0.8216], ["N", "4e", 0.0448, 0.063, 0.8397], ["N", "4e", 0.1, 0.1709, 0.0907], ["N", "4e", 0.127, 0.6546, 0.1686], ["N", "4e", 0.2001, 0.1408, 0.714], ["N", "4e", 0.2474, 0.134, 0.4187], ["N", "4e", 0.3206, 0.6145, 0.0543], ["H", "4e", 0.3719, 0.6958, 0.3674], ["H", "4e", 0.3775, 0.598, 0.5397], ["H", "4e", 0.2358, 0.5907, 0.7709], ["H", "4e", 0.4015, 0.035, 0.0836], ["H", "4e", 0.5683, 0.0833, 0.7397], ["H", "4e", 0.5713, 0.7274, 0.4885]], "relaxed_in": "r²SCAN+rVV10", "starting_structure": "a measured one from the Crystallography Open Database"}, "values": {"conductivity_W_per_m_K": null}, "ground_state": {"method": "r²SCAN+rVV10", "program": "dft", "energy_above_hull_meV_per_atom": 230, "magnetic_order": "antiferromagnetic"}, "notes_on_the_results": {"notes": ["The conductivity isn't settled, since at 600 K the calculated widths of its phonons are on average 88.8% of their frequencies, counting none as over 100%, and we trust this perturbation theory only up to 8%. Without four-phonon scattering, whose calculated rates are unsure once they are so high, the mean width would be 16.4%. The fitted force constants give no imaginary phonon.", "Much of the heat would pass by tunnelling between modes, which this method overestimates in a crystal of weakly bound layers, chains or molecules. The solution itself came to 3.39 W/(m K), as a mean over directions. That and the figures below may be far off, and count as no values. In our tests, crystals that were too anharmonic mostly came out at 0.4 to 0.9 times their measured conductivities, but CuI at 4 times. The force constants were fitted to the forces in 36 randomly displaced supercells, with Born charges found by perturbation theory with PBEsol+U, on the crystal as relaxed in that, with a U of 3.9 eV on Mn.", "By direction, the solution came to 4.41 W/(m K) along a, 2.67 along b and 3.44 along c, and its principal values are 2.67, 3.07 and 4.42. The lowest lies along b. The lowest isn't settled, since much of it is tunnelling between modes, which this method overestimates across weakly bound layers or chains.", "The forces are those of the antiferromagnetic state that was calculated, at 0 K. Its spins then have less symmetry than the crystal, so the fit averages the force constants over their domains, and misses the harmonic forces by 0.3%. Heat that the spins carry is left out, and so is their scattering of phonons. That scattering would lower the lattice's part, above all where the spins are disordered. In our test at 300 K, MnF₂, MnO and MnTe, and NiO and Fe₂O₃ with a U, came out at 0.7 to 1.4 times their measured conductivities, but Cr₂O₃ at 3.4 times.", "The heat capacity is 2.77 MJ/(m³ K). In displacements as large as classical thermal motion's, the cubic forces are 25% of the harmonic ones. The strongest bonds set that figure, which says little of a loosely held atom. Over all the modes, most of which carry little heat, the phonons' widths are on average 88.8% of their frequencies, and would be 16.4% without four-phonon scattering. Four-phonon collisions make 91% of the scattering of those that carry the heat.", "Half of the heat is carried by phonons below 51 cm⁻¹, and nine tenths below 790, in a spectrum that reaches 3696 and whose widest gap runs from 2310 to 3324. Half is carried by free paths of over 0.06 nm, in modes that hold 0.92% of the heat capacity. Half is carried by phonons that are faster than 1.4 km/s, and half by those that live longer than 0.04 ps. These medians follow whichever modes still carry the heat, so more scattering can raise them.", "By frequency, in steps of 200 cm⁻¹ from zero, the shares of the heat are 76, 12, 0, 2, 4, 0, 0 and 3%, with 3% above 1600. By branch, counted from the lowest at each wavevector, the first 6 carry 24, 16, 6, 4, 1 and 0%, and the other 234 together 49%.", "These are the 8 modes with the largest shares of the heat on this mesh of 45 wavevectors, each with its number of equivalent wavevectors, its frequency, speed and lifetime, and their joint share: branch 1 at q = (1/5, 0, −1/3), ×2, 24 cm⁻¹, 1.9 km/s, 0.20 ps, 7.6%; branch 1 at q = (1/5, 0, 0), ×2, 20 cm⁻¹, 1.9 km/s, 0.16 ps, 5.5%; branch 1 at q = (0, 1/3, 0), ×2, 19 cm⁻¹, 1.9 km/s, 0.11 ps, 4.4%; branch 3 at q = (1/5, 0, 0), ×2, 42 cm⁻¹, 3.3 km/s, 0.03 ps, 3.7%; branch 2 at q = (1/5, 0, −1/3), ×2, 25 cm⁻¹, 2.0 km/s, 0.08 ps, 3.5%; branch 4 at q = (0, 0, 1/3), ×2, 40 cm⁻¹, 2.5 km/s, 0.05 ps, 3.1%; branch 2 at q = (0, 1/3, 0), ×2, 27 cm⁻¹, 2.1 km/s, 0.05 ps, 2.7%; branch 2 at q = (0, 1/3, 1/3), ×4, 29 cm⁻¹, 1.7 km/s, 0.05 ps, 2.6%. The modes nearest Γ also stand for the longer waves that the mesh misses, so their shares, and those of the lowest frequencies, depend on the mesh. The four-phonon rates are sampled at random, so the lifetime and share of a mode that is scattered mostly that way can be far off.", "It would be 3% higher without four-phonon scattering, the same with one isotope of each element, and the same by relaxation times, which treat every collision as resisting the flow. Tunnelling between modes gives 100% of it, or 3.4 W/(m K), which is left out of the shares of the heat above. In grains of 100 nm, whose walls scatter every phonon, it is 3.39 W/(m K), or 100% as much. That includes 3.4 W/(m K) of tunnelling, which was calculated again with the walls' scattering added to the modes' widths. Of the heat in those grains, tunnelling aside, half is carried below 51 cm⁻¹ and nine tenths below 790, and the lowest three branches carry 46%. Tunnelling isn't calculated again for the mean values without four-phonon scattering and with one isotope of each element, but is held at 3.4 W/(m K).", "By the fitted force constants, the lowest optical mode at Γ is 43 cm⁻¹, with 40% of its kinetic energy on N (12% on N3 and 11% on N5), 22% on C, 21% on Mn (21% on Mn2) and 12% on O; and the lowest mode of the waves that double the cell, at q = (0, 1/2, 0), is 29 cm⁻¹, moving the atoms mostly along a, with 35% of its kinetic energy on N, 23% on Mn (13% on Mn1), 21% on O and 18% on C. Under 40 cm⁻¹ the fit can be off by tens of cm⁻¹, and can hide a weak instability. A mode can be low because its atoms are heavy, so these shares needn't show which atom is held most loosely.", "At 600 K its phonons are strongly damped. Heat then also shifts their frequencies, which is left out, and can change the value by a third or more. The widths and the four-phonon share may be too high, and the conductivity too low, since the crystal has stiff bonds, with phonons up to 3696 cm⁻¹, and where such bonds swing, as in a molecular ion, this method can overstate four-phonon scattering. Hydrogen's zero-point motion is large, and its effect on the force constants is left out. In our test, r²SCAN gave LiH 1.5 times its measured conductivity, and NaH 3 times a pressed pellet's.", "In its harmonic spectrum, by frozen waves, a mode at Γ or on the zone's boundary is too soft, beside the calculation's noise, to be sure of its frequency or that it's real.", "The remaining notes are on the crystal's structure and ground state.", "The crystal's relaxation moved far from the starting structure.", "Its volume ends 8% smaller than in the measured structure from which it began. The calculation leaves out thermal and zero-point expansion."]}, "run_times": {"this_property": ["Drawing of randomly displaced supercells: 82 s on 4 vCPUs (AMD EPYC).", "r²SCAN+rVV10 single point, 38 runs (spin-polarised): from 49 s (480 atoms, 1 k-point) to 9.1 min (800 atoms, 1 k-point) on 16 vCPUs, summing to 2.1 h.", "r²SCAN+rVV10 single point, 2 runs (800 atoms, 2 k-points, spin-polarised): 4.2 to 5.7 min each on 32 vCPUs (Intel Xeon).", "PBEsol+U single point (160 atoms, 6 k-points, spin-polarised): 27 s on 16 vCPUs (AMD EPYC).", "PBEsol+U relaxation, 2 runs (160 atoms, spin-polarised): 69 s (3×3×3 k-mesh, 2 steps) and 4.5 min (6 k-points, 11 steps) on 16 vCPUs.", "PBEsol+U single point with band energies, 2 runs (160 atoms, 3×3×3 k-mesh, spin-polarised): 3.3 min (bands at 40 k-points) and 5.8 min (bands at 41 k-points) on 16 vCPUs (AMD EPYC).", "PBEsol+U DFPT permittivity and Born charges with their ground state (160 atoms, 6 k-points, further k-points of its own for the field's response, spin-polarised): 2.3 min on 16 vCPUs (AMD EPYC).", "phono3py and FourPhonon, phonon Boltzmann transport with three-phonon scattering and randomly sampled four-phonon processes, after a fit of force constants to given forces (80 atoms, 45 three-phonon q-points): 1.7 h on 16 vCPUs (Intel Xeon).", "Together these used 72 vCPU-hours."]}}